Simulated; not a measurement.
{"formula": "Zr3Pd4Bi2Sb2", "space_group": "I-42m", "property": "surface energy and band edges", "of": {"face": "(1 0 1)", "termination": "half a plane of Bi, with Pd at 0.73 Å beneath it as cut"}, "method": {"name": "r²SCAN on a slab, with HSE06 for the band edges that are marked so", "program": "dft", "known_error": "In our tests on ten faces, ionisation energies were on average 0.4 eV off in HSE06 and 0.8 in r²SCAN, and up to 1.1 and 1.7 too low (MgO), and seven faces' affinities 0.3 and 0.4 eV off on average, and up to 0.9 and 1.2; the surface energy is untested."}, "notes": ["The band edges given are the crystal's own.", "The surface stress is rough: in our test on one face of a metal, it went from 0.8 to 1.9 N/m with the mesh and the thickness.", "The cut leaves half of one plane on each side, and a face that ends in a whole plane can have very different values.", "The slab is bare and stoichiometric. A learned potential (PET-OMat) chose its cut and starting positions, from which r²SCAN relaxed it, with its middle held. A reconstruction may have been missed.", "The remaining notes are on the crystal's structure and ground state.", "Without spin–orbit coupling, the gap in r²SCAN of a compound of Pb, Bi or Po can be far wider than the real one, as it is in PbTe and Bi₂Te₃."], "caution": "Some of these results are doubtful; see the notes after them.", "values": {"surface_energy_J_per_m2": 1.28, "ionisation_energy_eV": 4.34, "electron_affinity_eV": 3.84, "ionisation_energy_hse06_eV": 4.39, "electron_affinity_hse06_eV": 3.81, "work_function_eV": 4.11, "gap_at_face_eV": 0.0, "tensile_surface_stress_averaged_over_directions_N_per_m": 1.2, "outer_atoms_move_out_from_slab_middle_A": {"Bi": -0.14}}, "structure": {"cell": {"a": 6.389, "c": 12.739}, "sites": [["Zr", "2a", 0, 0, 0], ["Zr", "4d", 0, 0.5, 0.25], ["Pd", "8i", 0.2383, 0.2383, 0.1331], ["Bi", "4c", 0, 0.5, 0], ["Sb", "4e", 0, 0, 0.2604]], "relaxed_in": "r²SCAN", "starting_structure": "a calculated one from the Open Quantum Materials Database", "slab": {"atoms": 66, "thickness_A": 17.1, "surface_cell": {"a": 6.39, "b": 14.25, "gamma": 90.0}}}, "ground_state": {"method": "r²SCAN", "program": "dft", "energy_above_hull_meV_per_atom": 0, "magnetic_order": "none"}, "notes_on_the_results": {"notes": ["The face has states of its own at the Fermi level. Moments or a larger reconstruction could open a gap and lower the energy.", "HSE06 was run on a mesh that is coarse for a slab with no gap, so its band edges are less sure.", "The cut breaks 4.4 Pd–Bi (2.83 Å), 4.4 Pd–Sb (2.73 Å), 4.4 Zr–Bi (3.18 to 3.19 Å), 4.4 Zr–Pd (2.71 Å) and 4.4 Zr–Sb (3.20 Å) bonds per nm², for the two new faces together.", "The values leave out spin–orbit coupling, which takes the crystal's gap from 0.50 to 0.49 eV, and can move both band edges.", "Another cut of this face gives 1.27 J/m², as the mean of its two sides."]}, "run_times": {"this_property": ["The learned potential PET-OMat, first guess at the structure, which DFT may not use (11 atoms): 5 s on 4 vCPUs (AMD EPYC).", "The learned potential PET-OMat, screening and relaxations of candidate slabs, 3 runs (at most 128 atoms): from 70 s (1 face) to 4.9 min (12 faces) on 16 vCPUs (AMD EPYC), summing to 7.6 min.", "r²SCAN relaxation in a fixed cell, 11 runs (cell with vacuum): from 27 s (22 atoms, 30 k-points, 2 steps) to 3.7 min (66 atoms, 18 k-points, 4 steps) on 16 vCPUs, summing to 14 min.", "r²SCAN single point, 22 runs: from 14 s (11 atoms, 165 k-points) to 3.9 min (66 atoms, 45 k-points, cell with vacuum) on 16 vCPUs, summing to 24 min.", "r²SCAN single point, 3 runs: from 40 s (11 atoms, 150 k-points) to 61 s (44 atoms, 6 k-points, cell with vacuum) on 4 vCPUs (Intel Xeon), summing to 2.5 min.", "r²SCAN single point with band energies, 2 runs (66 atoms, bands at 14 k-points, cell with vacuum): 97 s (15 k-points) and 3.8 min (36 k-points) on 16 vCPUs (AMD EPYC).", "r²SCAN single point with band energies (11 atoms, 75 k-points, bands at 1 k-point): 12 s on 4 vCPUs (Intel Xeon).", "HSE06 single point with band energies (11 atoms, 75 k-points, bands at 6 k-points): 46 s on 16 vCPUs (AMD EPYC).", "HSE06 single point, 4 runs (cell with vacuum): from 93 s (22 atoms, 12 k-points) to 7.6 min (44 atoms, 8 k-points) on 16 vCPUs (AMD EPYC), summing to 18 min.", "Together these used 19 vCPU-hours.", "These runs were for 6 cuts of its faces together."]}}